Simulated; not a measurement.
{"reaction": "GeH3(iBu) → GeH4 + Me2C=CH2", "what": "β-Hydride elimination from iBu in isobutylgermane, in the gas", "ligands": {"iBu": "isobutyl"}, "about": "Each species is calculated as one uncharged molecule in vacuum, in its lowest form found, whatever its form in a real solid, liquid or vapour. Molecules are chosen to fill series, and some have never been made.", "series": ["β-Hydride elimination from iBu in MH3(iBu), in the gas", "β-Hydride elimination from X in GeH3X, in the gas", "β-Hydride elimination from iBu in Ge(iBu)Z3, in the gas"], "method": {"program": "The DFT code, in Gaussian basis sets, with all electrons and scalar relativity (X2C).", "structures": "Shapes, conformers and spins were searched with the learned potential OrbMol-v2. The lowest few of each spin were then relaxed in PBE0-D3(BJ), which also gave the harmonic vibrations. That used x2c-TZVPPall on C and H, and the energies' basis on other atoms.", "energies": "Single points on those structures, each with a search for lower electronic states, in x2c-TZVPPall (quadruple zeta from K on) with added diffuse functions, and with no counterpoise correction. Open shells are unrestricted, and so is a singlet where that lowers it. Each species has the spin that is lowest in ωB97M-V, which is the main method. ωB97M(2) is a double hybrid.", "CCSD(T)": "On restricted Hartree–Fock orbitals, in x2c-TZVPPall, plus MP2's change on going to x2c-QZVPPall with added diffuse functions. Hf to Hg instead have cc-pwCVTZ-PP and cc-pwCVQZ-PP, with core potentials. The valence is correlated, with any shells just under it, and the rest is frozen. It isn't extrapolated to a complete basis.", "thermal_terms": "An ideal gas at 1 bar, of rigid rotors with PBE0-D3(BJ)'s unscaled harmonic vibrations. The entropy of modes under about 100 cm⁻¹ is damped by Grimme's formula. Only one conformer counts, so entropies and free energies of floppy molecules are rough. All the methods share these terms, and the spin–orbit shift.", "charges_and_bond_orders": "Intrinsic charges and spin populations come from the DFT code's own form of intrinsic atomic orbitals, and bond orders are Wiberg–Mayer indices in similar orbitals.", "spin_orbit_coupling": "Only degenerate radicals' first-order lowering is counted, from their PBE0 orbitals, or for a free atom from the DFT code's built-in PBE atom."}, "check_against_measurements": "This kind of step is unchecked, as the check had no such case. On 16 measured enthalpies of reductive elimination (of H2, CH4, SiH4 or a halogen, mostly from groups 13 and 14), ωB97M-V is off by a mean of 11 kJ/mol (3.7%), and passes the marks that were set beforehand.", "check_of_the_search": "Of 139 random reactions that were searched again, with 2.5 times the effort and other random starts, 0 of 263 species and 2 of 32 saddles came out over 4 kJ/mol lower. The largest fall in a barrier was 41 kJ/mol (13%). The reaction enthalpies moved by a mean of 0.1 kJ/mol (0.04%). That leaves out 1 whose repeat hadn't ended.", "products_less_reactants": {"enthalpy_at_298_K_kJ_per_mol": {"ωB97M-V": 89.4, "PBE0-D3(BJ)": 97.9, "r²SCAN-D4": 88.1, "ωB97M(2)": 92.0, "CCSD(T)": 90.4}, "agreement": "The 5 values agree on its sign. They span 10 kJ/mol, or 11% of ωB97M-V's.", "its_parts_kJ_per_mol": {"ωB97M-V electronic energy": 105.8, "spin–orbit shift": 0.0, "PBE0-D3(BJ) zero-point energy": -19.6, "heating to 298 K": 3.2}, "PBE0-D3(BJ)_entropy_at_298_K_J_per_mol_K": 135, "ωB97M-V_Gibbs_energy_at_1_bar_kJ_per_mol": {"298 K": 49, "500 K": 20, "700 K": -8}, "D3(BJ)_dispersion's_part_of_PBE0's_value_kJ_per_mol": 10.7}, "barrier": {"path": "One step, in the reactant's spin, in which a hydrogen moves from the ligand's β carbon to the centre, through a four-membered ring. No other mechanism was searched, and one may be faster.", "search": "It's the lowest found in 16 tries with the learned potential OrbMol-v2, refined in PBE0-D3(BJ). It was followed downhill to both sides in PBE0-D3(BJ) too.", "check_against_measurements": "This reaction counts as unchecked, as the check had too few cases like it. A check on 9 measured activation energies (of β-hydride elimination from alkyls of B, Al and Ga, and of the decay of SiH4, Si2H6 and GeH4) missed its marks, as only 5 gave a saddle in PBE0. With ωB97M-V added for such saddles, 9 of the same cases give one, and ωB97M-V is off by a mean of 10 kJ/mol (6.3%), and most on Si2H6, whose saddle lies under its products. Its changes between like molecules are 83% off, and too few are clear for a verdict.", "from_the_separate_reactants_to_the_saddle_without_tunnelling": {"its_parts_kJ_per_mol": {"ωB97M-V electronic energy": 388.8, "spin–orbit shift": 0.0, "PBE0-D3(BJ) zero-point energy": -21.2, "heating to 298 K": -0.1}, "PBE0-D3(BJ)_entropy_at_298_K_J_per_mol_K": -8, "ωB97M-V_Gibbs_energy_at_1_bar_kJ_per_mol": {"298 K": 370, "500 K": 371, "700 K": 371}, "D3(BJ)_dispersion's_part_of_PBE0's_value_kJ_per_mol": -2.1}, "saddle_in_PBE0-D3(BJ)": {"imaginary_wavenumber_cm⁻¹": 1086, "breaking": [{"bond": "C–H", "length_Å": 1.82, "order": 0.15}, {"bond": "Ge–C", "length_Å": 2.264, "order": 0.36}], "forming": [{"bond": "Ge–H", "length_Å": 1.738, "order": 0.44}], "moving_hydrogen's_intrinsic_charge_e": -0.25, "centre's_intrinsic_charge_e": 0.57, "atoms_Å": "Ge 0.000 0.000 0.000; H 0.885 0.818 -0.973; H -1.286 -0.229 -0.921; H -0.672 0.616 1.252; C 2.645 -2.057 0.111; C 1.283 -2.021 0.715; C 1.195 -2.243 2.186; C 0.169 -2.256 -0.084; H 3.364 -1.496 0.705; H 2.643 -1.679 -0.910; H 2.954 -3.109 0.079; H 1.422 -0.225 0.974; H 1.360 -3.314 2.360; H 1.952 -1.678 2.726; H 0.208 -1.992 2.574; H 0.292 -2.425 -1.146; H -0.766 -2.561 0.367"}}, "rates": {"method": "Transition-state theory for this one path, with no tunnelling or recrossing. It's capped where the step or its reverse would outrun the collisions of hard spheres 5 Å across. It's the forward rate alone, in the high-pressure limit, so a small molecule at a reactor's pressure can be far slower, and a surface far faster. The rates aren't checked against measurements, and an error of 10 kJ/mol changes one 8-fold at 300 °C. The methods share their entropies, whose error can be tenfold too, and isn't in the spread.", "200 °C": {"log10_of_the_rate_per_s": {"ωB97M-V": -27.9, "PBE0-D3(BJ)": -26.7, "r²SCAN-D4": -25.7, "ωB97M(2)": -28.9, "CCSD(T)": -28.9}, "spread_across_methods_in_powers_of_ten": 3.2, "in_ωB97M-V": {"set_by": "the saddle", "ΔH_kJ_per_mol": 368, "log10_of_the_prefactor_of_exp(−ΔH/RT)_per_s": 12.7}}, "300 °C": {"log10_of_the_rate_per_s": {"ωB97M-V": -20.7, "PBE0-D3(BJ)": -19.7, "r²SCAN-D4": -18.9, "ωB97M(2)": -21.5, "CCSD(T)": -21.6}, "spread_across_methods_in_powers_of_ten": 2.7, "in_ωB97M-V": {"set_by": "the saddle", "ΔH_kJ_per_mol": 368, "log10_of_the_prefactor_of_exp(−ΔH/RT)_per_s": 12.8}}, "400 °C": {"log10_of_the_rate_per_s": {"ωB97M-V": -15.6, "PBE0-D3(BJ)": -14.8, "r²SCAN-D4": -14.1, "ωB97M(2)": -16.3, "CCSD(T)": -16.4}, "spread_across_methods_in_powers_of_ten": 2.3, "in_ωB97M-V": {"set_by": "the saddle", "ΔH_kJ_per_mol": 368, "log10_of_the_prefactor_of_exp(−ΔH/RT)_per_s": 12.9}}}, "species": [{"species": "GeH3(iBu)", "name": "isobutylgermane", "formula": "C4H12Ge", "spin": "singlet", "starts_relaxed": {"by the learned potential": 24, "by DFT, until clearly higher": 3}, "in_PBE0-D3(BJ)": {"bonds_to_the_centre": [{"ligand": "H", "count": 3, "distances_Å": {"Ge–H": 1.531}, "bond_order": 0.97, "relaxed_force_constant_N_per_m": 265, "ligand's_intrinsic_charge_e": -0.09}, {"ligand": "iBu", "count": 1, "distances_Å": {"Ge–C": 1.955}, "bond_order": 0.94, "relaxed_force_constant_N_per_m": 251, "ligand's_intrinsic_charge_e": -0.2}], "angles_degrees": {"C–Ge–H": [110, 112], "H–Ge–H": [108, 109]}, "centre's_charge_e": {"intrinsic": 0.47, "Bader": 1.41}, "dipole_moment_D": 0.88, "highest_filled_level_eV": -8.2, "orbital_gap_eV": 8.0, "zero_point_energy_kJ_per_mol": 380.7, "entropy_at_298_K_J_per_mol_K": 371, "strongest_harmonic_infrared_bands_[cm⁻¹,km/mol]": [[835, 128], [2134, 252], [2140, 119], [3111, 60], [3119, 65]], "atoms_Å": "Ge 0.000 0.000 0.000; H 0.498 -1.413 0.314; H -1.053 -0.100 -1.106; H 1.177 0.824 -0.534; C -1.904 2.738 0.464; C -0.901 2.346 1.539; C -1.322 2.903 2.892; C -0.714 0.833 1.619; H -2.880 2.288 0.667; H -1.590 2.411 -0.529; H -2.038 3.821 0.429; H 0.066 2.793 1.278; H -2.288 2.487 3.194; H -1.423 3.990 2.860; H -0.596 2.654 3.668; H -0.026 0.582 2.431; H -1.667 0.349 1.856"}}, {"species": "GeH4", "name": "germane", "formula": "H4Ge", "spin": "singlet", "starts_relaxed": {"by the learned potential": 16, "by DFT, until clearly higher": 3}, "in_PBE0-D3(BJ)": {"bonds_to_the_centre": [{"ligand": "H", "count": 4, "distances_Å": {"Ge–H": 1.525}, "bond_order": 0.98, "relaxed_force_constant_N_per_m": 272, "ligand's_intrinsic_charge_e": -0.08}], "angles_degrees": {"H–Ge–H": [109, 110]}, "centre's_charge_e": {"intrinsic": 0.33, "Bader": 1.37}, "dipole_moment_D": 0.0, "highest_filled_level_eV": -9.63, "orbital_gap_eV": 9.37, "zero_point_energy_kJ_per_mol": 77.8, "entropy_at_298_K_J_per_mol_K": 217, "strongest_harmonic_infrared_bands_[cm⁻¹,km/mol]": [[822, 287], [2170, 375]], "atoms_Å": "Ge 0.000 0.000 0.000; H 1.116 -0.824 -0.632; H 0.448 1.453 0.119; H -0.317 -0.553 1.386; H -1.247 -0.076 -0.874"}}, {"species": "Me2C=CH2", "name": "isobutene", "formula": "C4H8", "smiles": "C=C(C)C", "spin": "singlet"}], "run_times": ["search over shapes, conformers and spins, with the learned potential OrbMol-v2, 3 runs (5 to 17 atoms): 17 to 102 s each on 4 vCPUs (AMD EPYC, Intel Xeon).", "PBE0-D3(BJ) relaxations and vibrations, in the DFT code (17 atoms): 114 s on 8 vCPUs (AMD EPYC).", "single points in four functionals, with PBE0's charges and bond orders, in the DFT code, 2 runs (17 atoms): 52 to 73 s each on 8 vCPUs (AMD EPYC).", "PBE0-D3(BJ) relaxations and vibrations, in the DFT code, 2 runs (5 to 12 atoms): 16 to 30 s each on 4 vCPUs (AMD EPYC).", "single points in four functionals, with PBE0's charges and bond orders, in the DFT code, 2 runs (5 to 12 atoms): 11 to 53 s each on 4 vCPUs (AMD EPYC).", "CCSD(T) in a triple-zeta basis, and MP2 in a quadruple-zeta one, in the DFT code, 2 runs (17 atoms): 91 to 97 s each on 16 vCPUs (AMD EPYC).", "CCSD(T) in a triple-zeta basis, and MP2 in a quadruple-zeta one, in the DFT code (5 atoms): 5 s on 4 vCPUs (AMD EPYC).", "CCSD(T) in a triple-zeta basis, and MP2 in a quadruple-zeta one, in the DFT code (12 atoms): 16 s on 8 vCPUs (AMD EPYC).", "search for the saddle point, with the learned potential OrbMol-v2 (17 atoms): 208 s on 4 vCPUs (AMD EPYC).", "PBE0-D3(BJ) saddle search and vibrations, in the DFT code (17 atoms): 245 s on 8 vCPUs (AMD EPYC)."]}